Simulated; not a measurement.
{"formula": "KLiHg2Br6", "space_group": "R-3", "property": "effective masses", "method": {"name": "r²SCAN+rVV10 without spin–orbit coupling or phonons, as the bare bands' conductivity masses, averaged over each edge's carriers at 300 K", "program": "The DFT code and BoltzTraP2 26.3.1", "known_error": "In our tests against HSE06 with spin–orbit coupling, r²SCAN's mean masses were 8% off for the electrons of 12 semiconductors and 13% off for the holes of nine, which were mostly too light."}, "notes": ["A carrier's mass is the harmonic mean over directions.", "The distance to the next band is the least at one k-point, among the states within 0.1 eV of the edge.", "Spin–orbit coupling on its heavy atoms can change the masses markedly.", "Spin–orbit coupling splits a degenerate valence top, and can make the holes' density-of-states mass lighter.", "The remaining notes are on the crystal's structure and ground state.", "The gap of a halide in r²SCAN+rVV10 is typically 25 to 35% too narrow, by our tests."], "structure": {"cell": {"a": 7.362, "c": 20.054}, "sites": [["K", "3a", 0, 0, 0], ["Li", "3b", 0, 0, 0.5], ["Hg", "6c", 0, 0, 0.2427], ["Br", "18f", 0.0061, 0.3013, 0.4214]], "relaxed_in": "r²SCAN+rVV10", "starting_structure": "a calculated one from the Alexandria database"}, "values": {"electron_mass_mₑ": 0.53, "electron_masses_by_direction_mₑ": {"in the ab plane": 0.45, "along c": 0.84}, "electron_density_of_states_mass_mₑ": 0.53, "effective_density_of_conduction_states_at_300_K_per_cm3": 9.6e+18, "conduction_bottom_at": "Γ", "distance_to_the_next_conduction_band_eV": 0.62, "hole_mass_mₑ": 1.8, "hole_masses_by_direction_mₑ": {"in the ab plane": 1.2, "along c": 24}, "hole_density_of_states_mass_mₑ": 5.8, "effective_density_of_valence_states_at_300_K_per_cm3": 3.5e+20, "valence_top_at": "Γ", "distance_to_the_next_valence_band_eV": 0.0}, "ground_state": {"method": "r²SCAN+rVV10", "program": "dft", "energy_above_hull_meV_per_atom": 59, "magnetic_order": "none"}, "notes_on_the_results": {"notes": ["Two bands meet at the valence top, to within 5 meV."]}, "run_times": {"this_property": ["r²SCAN+rVV10 single point with band energies, 2 runs (10 atoms, 3×3×3 k-mesh): 10 s (bands at 1 k-point) and 18 s (bands at 35 k-points) on 4 vCPUs (Intel Xeon).", "r²SCAN+rVV10 single point with band energies, 4 runs (10 atoms, 3×3×3 k-mesh): from 16 s (bands at 254 k-points) to 25 s (bands at 320 k-points) on 16 vCPUs (Intel Xeon), summing to 79 s.", "BoltzTraP2, band interpolation and Boltzmann transport (10 atoms, 7 bands, 451 irreducible k-points): 9 s on 4 vCPUs (AMD EPYC).", "Together these used 24 vCPU-minutes."]}}